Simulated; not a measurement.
{"formula": "Sr3Ni2O6", "space_group": "R-3c", "property": "vacancy", "of": {"defect": "Sr vacancy", "charge": 0}, "method": {"name": "r²SCAN+U (U = 2.4 eV on Ni) supercell, relaxed in a fixed cell", "program": "dft", "known_error": ""}, "notes": ["It is in a ferromagnetic supercell of 88 atoms that repeats every 10.8 Å.", "In the compound the chemical potential of Sr is at most its element's, and wherever it is lower, the vacancy costs less by as much.", "Only the neutral defect was calculated, though in a crystal with a gap a charged one may cost less.", "The remaining notes are on the crystal's structure and ground state.", "In our tests on oxides of divalent Mn or Ni, the gap in r²SCAN with a U was mostly too narrow, by up to 1.8 eV.", "r²SCAN+U can choose the wrong magnetic order, or give one to a crystal that really has none."], "caution": "The crystal's structure or ground state is in some doubt; see the notes after the results.", "values": {"formation_energy_with_its_atom_put_in_its_element_eV": 8.31, "element_as": "fcc Sr (space group Fm-3m, ferromagnetic in r²SCAN, unlike the real metal; the moments lower that metal by about 8 meV per Sr atom)", "change_of_net_moment_muB": -2.0}, "structure": {"cell": {"a": 9.486, "c": 10.777}, "sites": [["Sr", "18e", 0.3662, 0, 0.25], ["Ni", "6a", 0, 0, 0.25], ["Ni", "6b", 0, 0, 0], ["O", "36f", 0.0251, 0.1691, 0.3917]], "relaxed_in": "r²SCAN+U (U = 2.4 eV on Ni)", "starting_structure": "a guess, made by putting other elements into another crystal's structure, and relaxing or resizing it with learned potentials"}, "ground_state": {"method": "r²SCAN+U", "program": "dft", "energy_above_hull_meV_per_atom": 0, "magnetic_order": "ferromagnetic", "kind_of_order_is_decided_in_this_method": false}, "notes_on_the_results": {"notes": ["Relaxing moves the nearest atoms: 8 O by 0.03 to 0.25 Å outwards.", "The crystal's gap in r²SCAN+U is 1.73 eV, and the vacancy leaves 2.0 empty states in it, about 0.8 eV above the valence band. Further empty levels lie down to about 0.1 eV under the conduction band, and its filled levels lie up to about 0.1 eV above the valence band.", "If Sr's charge in the crystal is +2, as was assumed, its vacancy leaves two holes. A U can hold them on single atoms, so relaxations were started with them on chosen atoms, and with none chosen. In the lowest, they go mainly to 2 Ni at 3.5 Å from the empty site. The moment within those atoms' spheres is 1.0 to 1.1 μB, against 1.7 in the crystal. Of the three starts, one ended in that state. The start on 1 Ni at 3.5 Å and 1 Ni at 4.7 Å ended with them partly on 1 Ni at 4.7 Å, 0.12 eV higher. The start with none chosen ended with them on 2 Ni at 4.7 Å, 0.07 eV higher. No start put a lone hole on a single anion. Other placements may be lower.", "One Sr lies 6.5 Å away, about as far as the supercell reaches, yet its bond to one O, which is 4.4 Å from the defect, goes from 2.56 to 2.69 Å. So the distortion may be that of the defect and its copies together, and a lone one's may differ. A learned potential (PET-OMat) gave DFT its first guess. It also pushed the atoms around this vacancy to look for other minima, and the lowest that it reached in that way led DFT to a higher form. Two further starting structures for DFT had a new bond between two of the vacancy's anions. Those gave no clearly lower form. Also relaxed: the same site from a pushed guess, 0.81 eV higher (its largest move is O's 1.82 Å and its shortest new contact is O–O at 1.45 Å); the same site from a starting structure with bonded anions, 0.97 eV higher (its largest move is O's 0.99 Å and its shortest new contact is O–O at 1.42 Å).", "The remaining notes are on the crystal's structure and ground state.", "The magnetic order is undecided, since the lowest states are too close to rank with confidence.", "The gap depends on the order: in r²SCAN+U and on the same k-points, another state, with opposed spins and no net moment, has a gap that is 0.06 eV wider."]}, "run_times": {"this_property": ["The learned potential PET-OMat, relaxations of a supercell with a vacancy (87 atoms, 1 defect position): 61 s on 16 vCPUs (AMD EPYC).", "r²SCAN+U relaxation in a fixed cell, 13 runs (4 k-points, spin-polarised): from 80 s (88 atoms, 5 steps) to 3.9 min (87 atoms, 15 steps) on 16 vCPUs (AMD EPYC), summing to 33 min.", "r²SCAN+U single point (22 atoms, 16 k-points, spin-polarised): 14 s on 4 vCPUs (AMD EPYC).", "r²SCAN+U single point, 2 runs (spin-polarised): 9 s (22 atoms, 108 k-points) and 5.0 min (87 atoms, 3×3×3 k-mesh) on 16 vCPUs (AMD EPYC).", "Together these used 10 vCPU-hours.", "Its runs, timed or not, include those on the perfect crystal, but not any shared ones behind its element's energy."]}}